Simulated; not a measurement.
{"formula": "ZrAl8C7", "space_group": "R-3m", "property": "relaxed structure and formation energy", "method": {"name": "r²SCAN", "program": "dft", "known_error": "On alloys and other crystals with few anions or none in our tests, it missed measured formation enthalpies by 0.05 eV per atom and volumes by 1.5% on average. Its competing phases and elements may have used one too. Put on one zero, their energies agreed within 0.13 meV per atom in nine of ten, but about one magnetic run in fifty ended in another state."}, "notes": ["A learned potential took the relaxation's first steps, and DFT finished it. No distortion of lower symmetry was looked for, except any that an order of spins or orbitals brings, so the crystal may be unstable against one.", "The hull is built from a list of measured and predicted phases of these elements, in the same method. Most of those were relaxed by a learned potential and then loosely by DFT, which in a few left the potential's cell as it was.", "In our tests the cohesive energies of 22 transition metals missed by 0.4 eV per atom on average, and a compound carries its elements' errors in proportion.", "A label such as Al1 counts that element's sites, in the structure's order.", "The formation energy is relative to ω-Zr (lower in r²SCAN than its usual form), fcc Al and graphite.", "Our list of phases has no other structure of this formula, so none was compared."], "caution": "Some of these results are doubtful; see the notes after them.", "values": {"formation_energy_eV_per_atom": -0.316, "energy_above_hull_meV_per_atom": 11, "cohesive_energy_eV_per_atom": 5.8, "band_gap_eV": 0.0, "states_at_fermi_level_per_eV_per_atom": 0.06, "unenhanced_sommerfeld_coefficient_mJ_per_K2_per_mol_of_atoms": 0.14, "density_g_per_cm3": 3.48, "volume_Å3_per_atom": 11.66, "magnetic_order": "none", "dimensions_of_bonding": 3, "is_polar": false, "nearest_neighbours_Å": {"Al–C": 1.91, "Zr–C": 2.37}, "neighbours": {"Zr": "6 C at 2.37 Å, 6 Al at 3.01 Å and 6 Zr at 3.34 Å [ZrC₆ octahedron]", "Al1": "4 C (1 at 1.91 and 3 at 2.17 Å) [AlC₄ tetrahedron, uneven bonds, angles 101 to 117°]", "Al2 and Al4": "4 C at 1.96 to 2.17 Å and 3 Al at 2.66 Å [AlC₄, with angles of 100 and 117°]", "Al3": "4 C (1 at 1.93 and 3 at 2.14 Å), 3 Al at 2.97 Å and 3 Zr at 3.01 Å [AlC₄ tetrahedron, uneven bonds, angles 103 to 116°]", "C1": "6 Al at 2.17 Å", "C2 and C4": "5 Al at 1.91 to 2.17 Å", "C3": "3 Al at 2.14 Å and 3 Zr at 2.37 Å"}, "lowest_mixture_of_other_formulas": [{"formula": "Al4C3", "space_group": "R-3m", "share_of_atoms": 0.711, "formation_energy_eV_per_atom": -0.22, "structure_is_from": "the Materials Project"}, {"formula": "Zr2Al3C4", "space_group": "P6_3/mmc", "share_of_atoms": 0.281, "formation_energy_eV_per_atom": -0.609, "structure_is_from": "the Materials Project"}, {"formula": "C", "share_of_atoms": 0.008}], "energy_above_that_mixture_meV_per_atom": 11}, "structure": {"cell": {"a": 3.343, "c": 57.826}, "sites": [["Zr", "3a", 0, 0, 0], ["Al", "6c", 0, 0, 0.1839], ["Al", "6c", 0, 0, 0.2544], ["Al", "6c", 0, 0, 0.3733], ["Al", "6c", 0, 0, 0.4438], ["C", "3b", 0, 0, 0.5], ["C", "6c", 0, 0, 0.217], ["C", "6c", 0, 0, 0.3095], ["C", "6c", 0, 0, 0.4066]], "relaxed_in": "r²SCAN", "before_relaxation": {"source": "a calculated one from the Materials Cloud three-dimensional crystals database, as copied in the data set Massive Atomic Diversity", "space_group": "R-3m", "cell": {"a": 3.339, "c": 57.776}, "sites": [["Zr", "3a", 0, 0, 0], ["Al", "6c", 0, 0, 0.1839], ["Al", "6c", 0, 0, 0.2549], ["Al", "6c", 0, 0, 0.3728], ["Al", "6c", 0, 0, 0.4437], ["C", "3b", 0, 0, 0.5], ["C", "6c", 0, 0, 0.2172], ["C", "6c", 0, 0, 0.3097], ["C", "6c", 0, 0, 0.4063]]}}, "notes_on_the_results": {"notes": ["The states at the Fermi level are averaged over about 0.1 eV. Its bands overlap so little that this average may be what gives it most of them, so they and the Sommerfeld coefficient are only rough.", "Through its 6 C, Zr shares edges with 6 Zr and 6 Al, and corners with 6 Al. Through its 4 C, Al1 shares edges with 3 Al, and corners with 13 Al (Al–C–Al 100 to 180°). Through their 4 C, Al2 and Al4 each share edges with 3 Al, and corners with 10 Al (Al–C–Al 100 to 180°). Through its 4 C, Al3 shares edges with 3 Zr, and corners with 3 Zr and 10 Al (Al–C–Al 100 to 180°).", "No moments survive from a start with parallel spins.", "It has no gap, as the valence and conduction bands overlap, by at least 0.03 eV.", "Its bands, in r²SCAN, touch or overlap only slightly, and that functional can close a real gap."]}, "run_times": {"relaxation_and_ground_state": ["r²SCAN single point, 2 runs (16 atoms): 5 s (256 k-points, light settings) and 7 s (49 k-points, spin-polarised) on 4 vCPUs (AMD EPYC).", "r²SCAN single point, 2 runs (16 atoms): 6 s (256 k-points, spin-polarised, light settings) and 7 s (529 k-points) on 16 vCPUs (AMD EPYC).", "r²SCAN relaxation (16 atoms, 256 k-points, 5 steps): 6 s on 16 vCPUs (AMD EPYC).", "r²SCAN single point with band energies, 2 runs (16 atoms, 289 k-points): 9 s (bands at 148 k-points) and 19 s (bands at 438 k-points) on 16 vCPUs (AMD EPYC).", "r²SCAN single point with band energies (16 atoms, 289 k-points, bands at 8 k-points): 6 s on 4 vCPUs (AMD EPYC).", "Together these used 14 vCPU-minutes."]}}